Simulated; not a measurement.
{"formula": "Cs3PbHg2F9", "space_group": "P-3m1", "property": "orbital make-up of the electronic states", "method": {"name": "r²SCAN, with Löwdin's projections of the states", "program": "our DFT code", "known_error": "In our tests on 61 crystals, our DFT code and VASP agreed within 0.05 eV on a centre and 1 point on a share nine times in ten, but another choice of orbitals often changes a share by 10 to 60% of itself, and typically moves a centre by 0.1 eV, or by 0.3 for an early metal's d and 0.7 for a metal's p."}, "notes": ["Our DFT code projects the states on free atoms' orbitals, made orthogonal by Löwdin's method, and our own script averages over energy, so counts and shares are approximate.", "A shell's centre is the mean energy of the middle 80% of its filled states, over all its element's atoms, and its marks are the means around their 10% and 90% points. Its count includes its share of the bonds, so a formally empty shell has one too.", "What a shell has below the lowest energy that is counted, as in the 2s bands of N, O and F, is left out, so its count can be short.", "Energies are from the valence-band top, and states are counted down to −12 eV, or −17 for Cs 5p, Pb 6s and Hg 5d. A shell may have gaps between its marks, so its centre is a mean and needn't be a level. Weight in a distant band can pull a mark far out, and the centre too.", "The shares of the highest filled and the lowest empty state are means over any states that are degenerate with them. Those within 0.3 eV can differ, since a flatter band nearby can outweigh that state.", "The empty d shell of Cs isn't projected on, so the other atoms' shares take in part of that weight.", "These states are calculated without spin–orbit coupling, which would split Cs 5p, Hg 5d and Pb 6p."], "caution": "Some of these results are doubtful; see the notes after them.", "structure": {"cell": {"a": 6.591, "c": 8.09}, "sites": [["Cs", "1a", 0, 0, 0], ["Cs", "2d", "1/3", "2/3", 0.3244], ["Pb", "1b", 0, 0, 0.5], ["Hg", "2d", "1/3", "2/3", 0.839], ["F", "3e", 0.5, 0, 0], ["F", "6i", 0.1703, 0.8297, 0.6737]], "relaxed_in": "r²SCAN", "starting_structure": "a calculated one from the Alexandria database"}, "values": {"filled_shells": {"Cs 5p": {"electrons_per_atom": 6.0, "centre_eV": -7.0, "lower_mark_eV": -7.2, "upper_mark_eV": -6.2}, "Pb 6s": {"electrons_per_atom": 1.8, "centre_eV": -5.21, "lower_mark_eV": -7.7, "upper_mark_eV": -0.4}, "Pb 6p": {"electrons_per_atom": 0.7, "centre_eV": -4.36, "lower_mark_eV": -6.9, "upper_mark_eV": -2.2}, "Hg 5d": {"electrons_per_atom": 9.9, "centre_eV": -4.92, "lower_mark_eV": -6.3, "upper_mark_eV": -2.2}, "F 2p": {"electrons_per_atom": 5.7, "centre_eV": -3.27, "lower_mark_eV": -5.6, "upper_mark_eV": -2.3}}, "shares_within_0.3_eV_of_the_valence_band_top_percent": {"F 2p": 60, "Pb 6s": 24, "Hg 5d": 14, "the rest": 2}, "shares_within_0.3_eV_of_the_conduction_band_bottom_percent": {"F 2p": 13, "Pb 6p": 6, "Pb 6s": 1, "the rest": 80}, "shares_of_the_highest_filled_state_percent": {"F 2p": 61, "Pb 6s": 23, "Hg 5d": 16, "the rest": 1}, "shares_of_the_lowest_empty_state_percent": {"F 2p": 10, "Pb 6p": 7, "the rest": 83}}, "ground_state": {"method": "r²SCAN", "program": "our DFT code", "energy_above_hull_meV_per_atom": 0, "magnetic_order": "none"}, "notes_on_the_results": {"notes": ["The highest energy at which Cs 5p holds most of the states is −6.71 eV, and the next band begins 0.20 eV above that.", "The rest of the states lies in shells that aren't named, such as most elements' outer s, or in no orbital, as between the atoms. At the conduction-band bottom it is so large that the named shells are a poor description. Most metals' empty p shells aren't projected on, so their neighbours' counts and shares take in part of that weight.", "The remaining notes are on the crystal's structure and ground state.", "Spin–orbit coupling narrows the gap in r²SCAN little, if at all. In our tests on such compounds of Pb, Bi or Po, that gap was typically 20 to 30% narrower than HSE06's, which may itself be too wide."]}, "run_times": {"this_property": ["Our DFT code, r²SCAN single point with density of states (15 atoms, 75 k-points, 700-point k-mesh for the density of states): 10 s on 16 vCPUs (AMD EPYC)."]}}